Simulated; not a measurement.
{"formula": "BaPdAuBi2", "space_group": "P2_1/m", "property": "orbital make-up of the electronic states", "method": {"name": "r²SCAN+rVV10, with Löwdin's projections of the states", "program": "our DFT code", "known_error": "In our tests on 61 crystals, our DFT code and VASP agreed within 0.05 eV on a centre and 1 point on a share nine times in ten, but another choice of orbitals often changes a share by 10 to 60% of itself, and typically moves a centre by 0.1 eV, or by 0.3 for an early metal's d and 0.7 for a metal's p."}, "notes": ["Our DFT code projects the states on free atoms' orbitals, made orthogonal by Löwdin's method, and our own script averages over energy, so counts and shares are approximate.", "A shell's centre is the mean energy of the middle 80% of its filled states, over all its element's atoms, and its marks are the means around their 10% and 90% points. Its count includes its share of the bonds, so a formally empty shell has one too.", "Energies are from the Fermi level, and states are counted down to −12 eV, or −17 for Ba 5p, Bi 6s and Bi 6p. A shell may have gaps between its marks, so its centre is a mean and needn't be a level. Weight in a distant band can pull a mark far out, and the centre too.", "Densities of states are of both spins, and are converged to about 5%, except beside narrow peaks and in dips. Those at the Fermi level are averaged over about 0.1 eV, so beside a steep edge they take in its tail.", "The rest of the states lies in shells that aren't named, such as most elements' outer s, or in no orbital, as between the atoms. Most metals' empty p shells aren't projected on, so their neighbours' counts and shares take in part of that weight.", "The empty d shell of Ba is projected on for the shares, and not for the counts.", "The d shell of Ba is wide enough to take in part of the neighbours' states, so its weight at the Fermi level can be too high.", "These states are calculated without spin–orbit coupling, which would split Au 5d, Ba 5p and Bi 6p."], "structure": {"cell": {"a": 4.983, "b": 4.924, "c": 11.017, "beta": 91.25}, "sites": [["Ba", "2e", 0.2381, 0.25, 0.244], ["Pd", "2e", 0.253, 0.25, 0.6186], ["Au", "2e", 0.8035, 0.25, 1.0006], ["Bi", "2e", 0.2945, 0.25, 0.8659], ["Bi", "2e", 0.7484, 0.25, 0.5004]], "relaxed_in": "r²SCAN+rVV10", "starting_structure": "a calculated one from the Open Quantum Materials Database"}, "values": {"filled_shells": {"Ba 5p": {"electrons_per_atom": 6.0, "centre_eV": -13.82, "lower_mark_eV": -14.0, "upper_mark_eV": -13.2}, "Pd 4d": {"electrons_per_atom": 9.4, "centre_eV": -3.08, "lower_mark_eV": -4.3, "upper_mark_eV": -1.8}, "Au 5d": {"electrons_per_atom": 9.7, "centre_eV": -4.51, "lower_mark_eV": -5.4, "upper_mark_eV": -3.2}, "Bi 6s": {"electrons_per_atom": 1.8, "centre_eV": -11.07, "lower_mark_eV": -12.1, "upper_mark_eV": -5.6}, "Bi 6p": {"electrons_per_atom": 3.7, "centre_eV": -2.87, "lower_mark_eV": -5.5, "upper_mark_eV": -0.6}}, "states_at_the_fermi_level_per_eV_per_atom": 0.39, "mean_states_per_eV_per_atom_in_ranges_from_the_fermi_level": {"−1.5 to 0 eV": 0.54, "−0.3 to 0 eV": 0.43, "0 to 0.3 eV": 0.35, "0 to 1.5 eV": 0.3}, "shares_at_the_fermi_level_percent": {"Bi 6p": 52, "Ba 5d": 15, "Pd 4d": 14, "Au 5d": 6, "Bi 6s": 3, "the rest": 10}, "states_at_the_fermi_level_per_eV_per_atom_of_its_element": {"Ba 5d": 0.29, "Pd 4d": 0.27, "Au 5d": 0.11, "Bi 6s": 0.032, "Bi 6p": 0.51}}, "ground_state": {"method": "r²SCAN+rVV10", "program": "our DFT code", "energy_above_hull_meV_per_atom": 25, "magnetic_order": "none"}, "notes_on_the_results": {"notes": ["Within 1.5 eV of the Fermi level the density of states, per eV and atom and averaged over about 0.1 eV, is highest (0.69) at −1.20 eV. Within 1.5 eV of the Fermi level it is lowest (0.22) at +1.00 eV."]}, "run_times": {"this_property": ["Our DFT code, r²SCAN+rVV10 single point with density of states, 2 runs (10 atoms, 196 k-points, 1,014-point k-mesh for the density of states): 31 s to 1.7 min each on 16 vCPUs.", "Of these, the runs added for the analysis of the shells (methods run: r²SCAN+rVV10) used 8.3 vCPU-minutes.", "Of these, the runs added for the analysis of the Fermi level (methods run: r²SCAN+rVV10) used 28 vCPU-minutes.", "A calculation may also rest on runs that weren't added for it."]}}